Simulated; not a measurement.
{"material": "amorphous Y₀.₉Hf₀.₁O₁.₅₅ on SiGe₃", "family": "amorphous insulators on silicon, germanium and other cubic channels", "design": {"channel": "SiGe3", "host": "Y", "guest": "Hf", "share": 0.1, "nitrogen": 0}, "what": "one periodic stack of amorphous Y₀.₉Hf₀.₁O₁.₅₅ and SiGe₃(001), with two interfaces", "formula": "Hf5Y42Ge64O89Si24", "method": "A stack is periodic, with two abrupt interfaces on SiGe₃(001), and has no native oxide, interlayer, hydrogen or fixed charge. The insulator has just enough extra anions to take the electrons of the faces' cut bonds. The channel is an unstrained, ordered cell of eight atoms, and not a random alloy. The insulator was melted and quenched between the faces by the learned potential PET-MAD, with every mass set to 25 u, under restraints that keep the channel whole, its back bonds free of anions, the anions apart and the film unpolarised. Then r²SCAN relaxed it for up to about eight steps at one k-point, with the channel's inner planes held, and lined up the two sides by the potentials at their atoms. The insulator's edges are medians over 6 cells of the glass alone, which PET-MAD quenched and r²SCAN relaxed. They are from PBE0 with 1/ε∞ of exact exchange, in one snapshot of PET-MAD's zero-point and 300 K vibrations. The channel's edges are HSE06's at r²SCAN's lattice, with the valence edge raised as spin–orbit coupling raises r²SCAN's. The code is our DFT code, but for the channel's lattice and spin–orbit shift and the glass's ε∞, which are VASP's.", "check_against_measurements": {"summary": "This method failed its check, against internal photoemission from one group on 12 channels and photoemission from seven groups on silicon. Between channels, a change in the insulator's conduction edge over the channel's valence edge was 0.68 eV off (root mean square), where 0.5 was allowed and predicting no change gives 0.70. A change of insulator was 0.69 eV off for electrons, against 0.64, and 0.87 for holes, against 0.92. Without silica, both were about twice as far off as predicting no change. Against internal photoemission, the conduction edges of insulators other than silica lay 0.5 eV too low on silicon, on average, and 0.5 eV too high on germanium. Barriers for holes were 0.7 eV too high on average, and Al₂O₃'s and HfO₂'s on silicon 0.9 to 2.3 eV too high. Nine of the alloy channels weren't compared, SiGe among them. The channel's gap, which the barrier for electrons subtracts, is unchecked, as are the density, the permittivity and the bonds.", "properties": {}}, "caveats": ["The potential feels no long-range field, and it sets where the ions near the interface end up, and so the interface's dipole. Melting eight pairs again in r²SCAN moved their mean barriers by up to 0.7 eV, and the standard errors leave that out.", "A stack has a gap if r²SCAN gives it over 0.3 eV at its one k-point. The others are averaged in, and the mean is unsound if they are the majority.", "By our own rule, a cell is partly crystallised if its cations' strongest Bragg peak is over half a perfect crystal's. Glassy ones have 0.15 to 0.4 of it, and some lie between.", "The hybrid's gaps of these glasses can miss those of real films by about 2 eV either way. Silica's is 9.9 eV against a measured 8.9 (Afanas'ev and Stesmans, 2000)."], "this_stack": {"electron_barrier_ev": 2.235, "hole_barrier_ev": 2.694, "r2scan_gap_at_one_k_point_ev": 1.088}, "mean_of_all_stacks": {"electron_barrier_ev": 2.135, "hole_barrier_ev": 2.794, "percent_with_a_gap": 80.0}, "partly_crystallised": false, "strongest_bragg_peak_of_the_cations": 0.32, "mean_atom_of_the_channel_faces": {"bonds_to_insulator_anions": 2.062, "bonds_to_insulator_cations": 0.0, "bonds_along_the_face": 0.0, "share_with_under_four_bonds": 0.0}, "largest_force_left_ev_angstrom": 0.233, "quench_ps": 14.1, "structure_from_learned_potential": {"lattice_angstrom": [[11.229, 0.0, 0.0], [0.0, 11.229, 0.0], [0.0, 0.0, 32.313]], "sites_fractional": [["Ge", 0.0256, 0.0112, 0.437], ["Ge", 0.2419, 0.2462, 0.4358], ["Ge", 0.0386, 0.5078, 0.4308], ["Ge", 0.2344, 0.7358, 0.4373], ["Ge", 0.5396, 0.0208, 0.4313], ["Ge", 0.7383, 0.2404, 0.4371], ["Ge", 0.5417, 0.5029, 0.4403], ["Ge", 0.7282, 0.7305, 0.4317], ["Ge", 0.3813, 0.1239, 0.3934], ["Ge", 0.3843, 0.619, 0.3976], ["Ge", 0.8775, 0.12, 0.3943], ["Ge", 0.8795, 0.618, 0.3928], ["Si", 0.1416, 0.3757, 0.3863], ["Si", 0.1328, 0.8752, 0.3911], ["Si", 0.6372, 0.376, 0.3899], ["Si", 0.6329, 0.8756, 0.3866], ["Si", 0.253, 0.001, 0.3491], ["Si", 0.2608, 0.5049, 0.3481], ["Si", 0.7556, 0.0007, 0.3475], ["Si", 0.755, 0.5005, 0.3478], ["Ge", 0.0009, 0.2512, 0.3492], ["Ge", 0.0002, 0.7528, 0.3494], ["Ge", 0.5016, 0.2549, 0.3491], ["Ge", 0.4978, 0.7503, 0.3491], ["Ge", 0.1264, 0.1236, 0.3041], ["Ge", 0.3736, 0.3764, 0.3041], ["Ge", 0.1264, 0.6236, 0.3041], ["Ge", 0.3736, 0.8764, 0.3041], ["Ge", 0.6264, 0.1236, 0.3041], ["Ge", 0.8736, 0.3764, 0.3041], ["Ge", 0.6264, 0.6236, 0.3041], ["Ge", 0.8736, 0.8764, 0.3041], ["Ge", 0.0014, 0.9986, 0.2597], ["Ge", 0.2486, 0.2514, 0.2597], ["Ge", 0.0014, 0.4986, 0.2597], ["Ge", 0.2486, 0.7514, 0.2597], ["Ge", 0.5014, 0.9986, 0.2597], ["Ge", 0.7486, 0.2514, 0.2597], ["Ge", 0.5014, 0.4986, 0.2597], ["Ge", 0.7486, 0.7514, 0.2597], ["Ge", 0.3736, 0.1236, 0.2162], ["Ge", 0.3736, 0.6236, 0.2162], ["Ge", 0.8736, 0.1236, 0.2162], ["Ge", 0.8736, 0.6236, 0.2162], ["Si", 0.1264, 0.3764, 0.2162], ["Si", 0.1264, 0.8764, 0.2162], ["Si", 0.6264, 0.3764, 0.2162], ["Si", 0.6264, 0.8764, 0.2162], ["Si", 0.2486, 0.9986, 0.1738], ["Si", 0.2486, 0.4986, 0.1738], ["Si", 0.7486, 0.9986, 0.1738], ["Si", 0.7486, 0.4986, 0.1738], ["Ge", 0.0014, 0.2514, 0.1737], ["Ge", 0.0014, 0.7514, 0.1737], ["Ge", 0.5014, 0.2514, 0.1737], ["Ge", 0.5014, 0.7514, 0.1737], ["Ge", 0.1264, 0.1236, 0.1303], ["Ge", 0.3736, 0.3764, 0.1303], ["Ge", 0.1264, 0.6236, 0.1303], ["Ge", 0.3736, 0.8764, 0.1303], ["Ge", 0.6264, 0.1236, 0.1303], ["Ge", 0.8736, 0.3764, 0.1303], ["Ge", 0.6264, 0.6236, 0.1303], ["Ge", 0.8736, 0.8764, 0.1303], ["Ge", 0.0005, 0.9999, 0.0849], ["Ge", 0.2497, 0.2554, 0.0823], ["Ge", 0.0061, 0.4987, 0.0853], ["Ge", 0.2529, 0.7488, 0.0867], ["Ge", 0.5, 0.0027, 0.0847], ["Ge", 0.7424, 0.2573, 0.0875], ["Ge", 0.501, 0.4997, 0.0848], ["Ge", 0.7492, 0.7546, 0.0842], ["Ge", 0.3805, 0.1317, 0.0387], ["Ge", 0.378, 0.631, 0.0404], ["Ge", 0.8679, 0.1318, 0.0448], ["Ge", 0.8821, 0.6278, 0.0429], ["Si", 0.1352, 0.3904, 0.0373], ["Si", 0.1367, 0.8769, 0.0444], ["Si", 0.6171, 0.3704, 0.0423], ["Si", 0.6286, 0.885, 0.0408], ["Si", 0.2735, 0.979, 0.0015], ["Si", 0.2447, 0.5337, 0.9931], ["Si", 0.7308, 0.0272, 1.0], ["Si", 0.758, 0.489, 0.0079], ["Ge", 0.9748, 0.2811, 0.0031], ["Ge", 0.0354, 0.7346, 0.0001], ["Ge", 0.5101, 0.2167, 0.9789], ["Ge", 0.4896, 0.7773, 0.9955], ["O", 0.2575, 0.0715, 0.8675], ["O", 0.7477, 0.032, 0.8328], ["O", 0.309, 0.0821, 0.7691], ["O", 0.9997, 0.525, 0.7693], ["Y", 0.8454, 0.8515, 0.8259], ["O", 0.1224, 0.1739, 0.7122], ["Y", 0.0794, 0.2533, 0.512], ["O", 0.8555, 0.3888, 0.9898], ["O", 0.9023, 0.5357, 0.9028], ["O", 0.1454, 0.6329, 0.976], ["Y", 0.1397, 0.6804, 0.788], ["O", 0.6175, 0.2303, 0.6263], ["O", 0.0868, 0.2086, 0.8028], ["O", 0.2546, 0.3134, 0.4871], ["Y", 0.8252, 0.695, 0.9268], ["Y", 0.6422, 0.6318, 0.5623], ["Y", 0.8074, 0.8928, 0.6925], ["O", 0.9824, 0.9885, 0.81], ["Y", 0.2922, 0.2176, 0.8174], ["O", 0.714, 0.412, 0.5586], ["O", 0.8049, 0.9747, 0.9608], ["O", 0.6359, 0.1114, 0.9746], ["Hf", 0.972, 0.0607, 0.5964], ["O", 0.4402, 0.2515, 0.6887], ["O", 0.5151, 0.9679, 0.8941], ["Y", 0.6035, 0.2716, 0.5285], ["O", 0.4373, 0.3316, 0.8403], ["Y", 0.6278, 0.3427, 0.8324], ["O", 0.5332, 0.7434, 0.7183], ["O", 0.9917, 0.9566, 0.4866], ["O", 0.9787, 0.7987, 0.9537], ["O", 0.2946, 0.8985, 0.7043], ["Y", 0.3836, 0.5062, 0.8093], ["O", 0.9679, 0.8854, 0.5735], ["O", 0.9129, 0.3014, 0.7204], ["O", 0.9834, 0.2188, 0.9534], ["O", 0.5127, 0.417, 0.4858], ["Y", 0.6213, 0.2091, 0.6982], ["O", 0.279, 0.8359, 0.8946], ["O", 0.7752, 0.0864, 0.7157], ["O", 0.1266, 0.0113, 0.6307], ["Y", 0.5213, 0.5139, 0.929], ["Y", 0.1058, 0.3864, 0.6225], ["O", 0.4995, 0.0654, 0.5562], ["O", 0.7617, 0.217, 0.8851], ["Y", 0.5359, 0.7841, 0.8748], ["O", 0.4445, 0.6409, 0.5459], ["O", 0.1196, 0.1429, 0.452], ["O", 0.4129, 0.1512, 0.9422], ["O", 0.5333, 0.8238, 0.8089], ["Hf", 0.947, 0.145, 0.6899], ["O", 0.3799, 0.8947, 0.98], ["Y", 0.121, 0.9146, 0.8566], ["O", 0.4181, 0.0219, 0.6431], ["O", 0.3247, 0.6539, 0.7627], ["O", 0.653, 0.239, 0.7687], ["O", 0.4865, 0.9322, 0.4698], ["Y", 0.1333, 0.8728, 0.5292], ["Y", 0.1125, 0.0331, 0.7649], ["O", 0.0153, 0.7467, 0.8435], ["O", 0.9977, 0.4129, 0.472], ["O", 0.4632, 0.3463, 0.568], ["O", 0.6434, 0.8361, 0.5574], ["Y", 0.6523, 0.688, 0.7722], ["Y", 0.3566, 0.4595, 0.5301], ["Y", 0.464, 0.8744, 0.5298], ["Y", 0.9746, 0.6875, 0.5981], ["Hf", 0.3495, 0.0071, 0.9134], ["O", 0.8065, 0.0681, 0.5624], ["O", 0.9285, 0.7622, 0.6627], ["O", 0.2053, 0.568, 0.8409], ["Hf", 0.4764, 0.873, 0.6747], ["O", 0.9947, 0.9746, 0.7139], ["O", 0.4113, 0.7276, 0.6463], ["O", 0.4211, 0.4851, 0.662], ["O", 0.7824, 0.822, 0.4693], ["O", 0.1219, 0.7005, 0.5556], ["Y", 0.7019, 0.0327, 0.9005], ["O", 0.9414, 0.5066, 0.633], ["O", 0.7133, 0.5549, 0.9651], ["O", 0.8374, 0.3656, 0.8184], ["O", 0.2027, 0.8694, 0.7969], ["O", 0.1581, 0.6872, 0.6415], ["O", 0.5108, 0.9997, 0.727], ["Y", 0.775, 0.3944, 0.6244], ["Y", 0.5894, 0.5776, 0.68], ["Y", 0.3806, 0.8659, 0.7669], ["O", 0.7621, 0.8614, 0.7617], ["O", 0.2987, 0.8851, 0.5668], ["O", 0.8684, 0.0255, 0.6453], ["Y", 0.8699, 0.4625, 0.5213], ["O", 0.4311, 0.6119, 0.8756], ["Y", 0.2909, 0.0672, 0.5937], ["O", 0.5743, 0.3376, 0.9523], ["O", 0.9683, 0.0227, 0.8884], ["O", 0.5311, 0.7184, 0.9467], ["O", 0.589, 0.4975, 0.7878], ["Y", 0.6406, 0.0372, 0.6023], ["O", 0.9982, 0.3658, 0.558], ["O", 0.2707, 0.3767, 0.7775], ["O", 0.6237, 0.1396, 0.458], ["O", 0.7833, 0.6648, 0.8216], ["O", 0.9696, 0.2286, 0.6332], ["O", 0.133, 0.6185, 0.4542], ["O", 0.7658, 0.5947, 0.723], ["Y", 0.2503, 0.6414, 0.8984], ["Y", 0.8175, 0.8889, 0.5285], ["Y", 0.0988, 0.3521, 0.7486], ["O", 0.2502, 0.4807, 0.5856], ["Y", 0.9677, 0.5929, 0.6983], ["O", 0.1995, 0.0161, 0.9596], ["Y", 0.3197, 0.11, 0.6993], ["O", 0.6428, 0.6162, 0.4604], ["O", 0.8381, 0.6469, 0.5472], ["O", 0.682, 0.3909, 0.6874], ["Y", 0.1115, 0.8571, 0.6742], ["Y", 0.9975, 0.0228, 0.9508], ["O", 0.6562, 0.4676, 0.8851], ["O", 0.6415, 0.9013, 0.6528], ["O", 0.7687, 0.3065, 0.4857], ["O", 0.6774, 0.5698, 0.6232], ["Hf", 0.4307, 0.3312, 0.6318], ["Y", 0.7729, 0.4068, 0.7512], ["O", 0.11, 0.7085, 0.7222], ["Y", 0.6618, 0.0305, 0.7713], ["Y", 0.9198, 0.5426, 0.8344], ["Y", 0.2751, 0.6092, 0.6934], ["O", 0.1366, 0.4636, 0.6896], ["O", 0.2756, 0.248, 0.6263], ["O", 0.319, 0.5071, 0.9509], ["O", 0.7332, 0.8261, 0.8883], ["Y", 0.2893, 0.6823, 0.5916], ["O", 0.2664, 0.8102, 0.4833], ["Y", 0.7891, 0.3772, 0.9209], ["Y", 0.9117, 0.1605, 0.8372], ["O", 0.1144, 0.1025, 0.5533]]}, "structure_after_r2scan": {"lattice_angstrom": [[11.229, 0.0, 0.0], [0.0, 11.229, 0.0], [0.0, 0.0, 32.313]], "sites_fractional": [["Ge", 0.024, 0.9987, 0.4367], ["Ge", 0.2297, 0.2398, 0.435], ["Ge", 0.0311, 0.5067, 0.4306], ["Ge", 0.2346, 0.7289, 0.4349], ["Ge", 0.5323, 0.0151, 0.432], ["Ge", 0.7316, 0.2338, 0.4365], ["Ge", 0.5355, 0.4997, 0.4392], ["Ge", 0.7226, 0.728, 0.4294], ["Ge", 0.3757, 0.1209, 0.3944], ["Ge", 0.3813, 0.6127, 0.3962], ["Ge", 0.874, 0.1117, 0.3959], ["Ge", 0.8743, 0.6153, 0.392], ["Si", 0.1347, 0.3745, 0.3865], ["Si", 0.1336, 0.8711, 0.3901], ["Si", 0.6346, 0.3725, 0.39], ["Si", 0.6275, 0.875, 0.3862], ["Si", 0.2511, 0.9994, 0.3484], ["Si", 0.257, 0.5004, 0.3474], ["Si", 0.7529, 0.9979, 0.347], ["Si", 0.7518, 0.4972, 0.3471], ["Ge", 0.9966, 0.2468, 0.3495], ["Ge", 0.9986, 0.7505, 0.3489], ["Ge", 0.4985, 0.252, 0.3492], ["Ge", 0.4955, 0.7482, 0.3484], ["Ge", 0.1264, 0.1236, 0.3041], ["Ge", 0.3736, 0.3764, 0.3041], ["Ge", 0.1264, 0.6236, 0.3041], ["Ge", 0.3736, 0.8764, 0.3041], ["Ge", 0.6264, 0.1236, 0.3041], ["Ge", 0.8736, 0.3764, 0.3041], ["Ge", 0.6264, 0.6236, 0.3041], ["Ge", 0.8736, 0.8764, 0.3041], ["Ge", 0.0014, 0.9986, 0.2597], ["Ge", 0.2486, 0.2514, 0.2597], ["Ge", 0.0014, 0.4986, 0.2597], ["Ge", 0.2486, 0.7514, 0.2597], ["Ge", 0.5014, 0.9986, 0.2597], ["Ge", 0.7486, 0.2514, 0.2597], ["Ge", 0.5014, 0.4986, 0.2597], ["Ge", 0.7486, 0.7514, 0.2597], ["Ge", 0.3736, 0.1236, 0.2162], ["Ge", 0.3736, 0.6236, 0.2162], ["Ge", 0.8736, 0.1236, 0.2162], ["Ge", 0.8736, 0.6236, 0.2162], ["Si", 0.1264, 0.3764, 0.2162], ["Si", 0.1264, 0.8764, 0.2162], ["Si", 0.6264, 0.3764, 0.2162], ["Si", 0.6264, 0.8764, 0.2162], ["Si", 0.2486, 0.9986, 0.1738], ["Si", 0.2486, 0.4986, 0.1738], ["Si", 0.7486, 0.9986, 0.1738], ["Si", 0.7486, 0.4986, 0.1738], ["Ge", 0.0014, 0.2514, 0.1737], ["Ge", 0.0014, 0.7514, 0.1737], ["Ge", 0.5014, 0.2514, 0.1737], ["Ge", 0.5014, 0.7514, 0.1737], ["Ge", 0.1264, 0.1236, 0.1303], ["Ge", 0.3736, 0.3764, 0.1303], ["Ge", 0.1264, 0.6236, 0.1303], ["Ge", 0.3736, 0.8764, 0.1303], ["Ge", 0.6264, 0.1236, 0.1303], ["Ge", 0.8736, 0.3764, 0.1303], ["Ge", 0.6264, 0.6236, 0.1303], ["Ge", 0.8736, 0.8764, 0.1303], ["Ge", 0.9976, 0.0002, 0.0852], ["Ge", 0.2483, 0.254, 0.0824], ["Ge", 0.0027, 0.4995, 0.0852], ["Ge", 0.2505, 0.7491, 0.0871], ["Ge", 0.4973, 0.0028, 0.0843], ["Ge", 0.7401, 0.2592, 0.0875], ["Ge", 0.5016, 0.4989, 0.0854], ["Ge", 0.7481, 0.7536, 0.0844], ["Ge", 0.3723, 0.1259, 0.037], ["Ge", 0.3719, 0.6251, 0.0414], ["Ge", 0.8596, 0.1264, 0.0446], ["Ge", 0.8738, 0.6231, 0.0416], ["Si", 0.1265, 0.3842, 0.0375], ["Si", 0.1286, 0.8728, 0.0443], ["Si", 0.609, 0.366, 0.0419], ["Si", 0.621, 0.8775, 0.0405], ["Si", 0.2635, 0.9716, 0.0009], ["Si", 0.2359, 0.5273, 0.9952], ["Si", 0.722, 0.0189, 1.0], ["Si", 0.7501, 0.4825, 0.007], ["Ge", 0.9654, 0.2743, 0.0025], ["Ge", 0.027, 0.7304, 0.9999], ["Ge", 0.495, 0.2006, 0.9766], ["Ge", 0.4782, 0.7689, 0.9954], ["O", 0.2374, 0.0546, 0.8646], ["O", 0.7171, 0.0186, 0.8318], ["O", 0.2747, 0.072, 0.7657], ["O", 0.9657, 0.5121, 0.7719], ["Y", 0.8133, 0.8394, 0.8236], ["O", 0.0852, 0.1619, 0.7115], ["Y", 0.064, 0.2395, 0.5121], ["O", 0.8454, 0.3806, 0.9889], ["O", 0.8794, 0.5157, 0.8994], ["O", 0.1381, 0.6269, 0.9776], ["Y", 0.1036, 0.6626, 0.7907], ["O", 0.6443, 0.1938, 0.6215], ["O", 0.0545, 0.1939, 0.8021], ["O", 0.2413, 0.3047, 0.4865], ["Y", 0.8236, 0.6824, 0.9243], ["Y", 0.6232, 0.6153, 0.5619], ["Y", 0.7848, 0.8758, 0.6915], ["O", 0.9517, 0.974, 0.8095], ["Y", 0.2593, 0.2044, 0.8149], ["O", 0.6964, 0.4077, 0.5561], ["O", 0.7956, 0.9656, 0.961], ["O", 0.6247, 0.0994, 0.9744], ["Hf", 0.9626, 0.033, 0.5949], ["O", 0.4052, 0.2443, 0.6781], ["O", 0.4945, 0.9418, 0.8917], ["Y", 0.5914, 0.2727, 0.5263], ["O", 0.4044, 0.3166, 0.838], ["Y", 0.5947, 0.3262, 0.8302], ["O", 0.4949, 0.7338, 0.718], ["O", 0.999, 0.935, 0.4851], ["O", 0.9725, 0.7888, 0.9523], ["O", 0.2681, 0.8796, 0.7024], ["Y", 0.3521, 0.4931, 0.8094], ["O", 0.9682, 0.8547, 0.5723], ["O", 0.875, 0.2937, 0.7143], ["O", 0.9742, 0.2111, 0.9532], ["O", 0.4992, 0.4159, 0.4851], ["Y", 0.5814, 0.1793, 0.687], ["O", 0.2455, 0.8249, 0.8961], ["O", 0.7476, 0.0723, 0.7129], ["O", 0.1122, 0.9875, 0.6304], ["Y", 0.5079, 0.5038, 0.9294], ["Y", 0.067, 0.3591, 0.623], ["O", 0.4713, 0.032, 0.5588], ["O", 0.7459, 0.1975, 0.8871], ["Y", 0.5328, 0.7605, 0.8709], ["O", 0.426, 0.6191, 0.5459], ["O", 0.1085, 0.1371, 0.4509], ["O", 0.4046, 0.1311, 0.9388], ["O", 0.5002, 0.8039, 0.8072], ["Hf", 0.9142, 0.129, 0.6874], ["O", 0.3674, 0.8842, 0.9801], ["Y", 0.0928, 0.899, 0.8562], ["O", 0.3871, 0.013, 0.6442], ["O", 0.2903, 0.6383, 0.7637], ["O", 0.6125, 0.2212, 0.7651], ["O", 0.4927, 0.9226, 0.4712], ["Y", 0.1244, 0.8247, 0.5268], ["Y", 0.0814, 0.0181, 0.764], ["O", 0.9763, 0.7334, 0.8433], ["O", 0.9901, 0.4136, 0.4722], ["O", 0.4442, 0.331, 0.5678], ["O", 0.6298, 0.816, 0.5551], ["Y", 0.6171, 0.6736, 0.7695], ["Y", 0.3371, 0.4493, 0.5286], ["Y", 0.4457, 0.8545, 0.5287], ["Y", 0.9649, 0.6633, 0.5995], ["Hf", 0.3303, 0.9893, 0.9102], ["O", 0.8041, 0.0308, 0.5584], ["O", 0.9046, 0.7396, 0.6617], ["O", 0.1878, 0.5636, 0.8431], ["Hf", 0.4532, 0.8669, 0.6735], ["O", 0.9663, 0.9582, 0.7129], ["O", 0.4303, 0.7233, 0.6374], ["O", 0.3745, 0.4899, 0.6615], ["O", 0.7858, 0.8183, 0.4656], ["O", 0.1161, 0.6556, 0.556], ["Y", 0.6787, 0.0157, 0.901], ["O", 0.9124, 0.4881, 0.6325], ["O", 0.7035, 0.5446, 0.9636], ["O", 0.798, 0.3439, 0.8135], ["O", 0.17, 0.8536, 0.7958], ["O", 0.1449, 0.6706, 0.6432], ["O", 0.4842, 0.9954, 0.7242], ["Y", 0.7419, 0.3745, 0.625], ["Y", 0.5486, 0.5736, 0.6757], ["Y", 0.3481, 0.8468, 0.765], ["O", 0.7315, 0.8448, 0.7595], ["O", 0.2771, 0.8566, 0.5666], ["O", 0.8532, 0.9991, 0.6428], ["Y", 0.8593, 0.4562, 0.5211], ["O", 0.4164, 0.5977, 0.8763], ["Y", 0.274, 0.045, 0.5912], ["O", 0.5596, 0.3234, 0.951], ["O", 0.9535, 0.0162, 0.888], ["O", 0.5124, 0.706, 0.9468], ["O", 0.5573, 0.4807, 0.7865], ["Y", 0.6381, 0.0088, 0.5968], ["O", 0.9864, 0.3579, 0.5568], ["O", 0.2313, 0.3692, 0.7765], ["O", 0.6113, 0.1402, 0.4571], ["O", 0.7307, 0.658, 0.8247], ["O", 0.946, 0.2049, 0.6302], ["O", 0.1239, 0.6213, 0.4529], ["O", 0.7277, 0.5758, 0.7209], ["Y", 0.2383, 0.6311, 0.9005], ["Y", 0.8111, 0.8518, 0.5286], ["Y", 0.0556, 0.3356, 0.75], ["O", 0.2468, 0.4497, 0.5905], ["Y", 0.9274, 0.5717, 0.6994], ["O", 0.1887, 0.0094, 0.9594], ["Y", 0.283, 0.1029, 0.6953], ["O", 0.6328, 0.6165, 0.4585], ["O", 0.8248, 0.6395, 0.5468], ["O", 0.6334, 0.3713, 0.683], ["Y", 0.086, 0.8378, 0.6752], ["Y", 0.9859, 0.0167, 0.9501], ["O", 0.6362, 0.4489, 0.8829], ["O", 0.6199, 0.9006, 0.6535], ["O", 0.7619, 0.3001, 0.4852], ["O", 0.6492, 0.5515, 0.6219], ["Hf", 0.365, 0.3417, 0.6257], ["Y", 0.7209, 0.3802, 0.7456], ["O", 0.072, 0.6876, 0.7237], ["Y", 0.6337, 0.0229, 0.7679], ["Y", 0.8626, 0.5228, 0.8317], ["Y", 0.2298, 0.5801, 0.6995], ["O", 0.0961, 0.4424, 0.6907], ["O", 0.2296, 0.2281, 0.6241], ["O", 0.3085, 0.4963, 0.9531], ["O", 0.7214, 0.8166, 0.8897], ["Y", 0.2845, 0.6612, 0.5966], ["O", 0.2735, 0.7933, 0.4822], ["Y", 0.7658, 0.3599, 0.9213], ["Y", 0.883, 0.1438, 0.8371], ["O", 0.0973, 0.0961, 0.5539]]}, "definitions": "The barrier for holes is the channel's valence edge less the insulator's, and that for electrons is the insulator's conduction edge less the channel's. By our own rule, the glass's valence edge passes over one filled level for every 20 anions, which in oxides usually puts it 0.2 to 0.7 eV under the highest, and with nitrogen can put it further. Its conduction edge passes over up to as many empty levels that are spread over fewer than ten atoms.", "run_times": ["r²SCAN and HSE06 on the channel's crystal in our DFT code (8 atoms): 227 s on 16 vCPUs (AMD EPYC).", "melt, quench and vibrations of the glass with PET-MAD, 6 runs (102 atoms): 1,525 to 1,653 s each on 4 vCPUs (AMD EPYC).", "r²SCAN relaxation of the glass in our DFT code, 6 runs (102 atoms): 103 to 610 s each on 16 vCPUs (AMD EPYC, Intel Xeon).", "levels of the glass in our DFT code, once with HSE06 and twice with dielectric-dependent PBE0, 6 runs (102 atoms): 237 to 523 s each on 16 vCPUs (AMD EPYC).", "melt and quench of the insulator on the channel with PET-MAD, 10 runs (224 atoms): 511 to 1,860 s each on 16 vCPUs (AMD EPYC, Intel Xeon).", "r²SCAN relaxation of the stack in our DFT code, 10 runs (224 atoms): 232 to 543 s each on 16 vCPUs (AMD EPYC, Intel Xeon)."]}